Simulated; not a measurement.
{"formula": "LaRu4P12", "space_group": "Im-3", "property": "magnetic order and moments", "units": {"net spin moment": "μB per formula unit"}, "notes": ["A ground state's magnetic order is among collinear orders.", "A ground state's net spin moment is of the spins alone.", "A hybrid's magnetic order is among a few collinear orders from r²SCAN's search.", "The starting structure is a calculated one from the Materials Project, with 17 atoms in the primitive cell.", "Each ground state has the lowest of a few collinear magnetic orders, which needn't be the real crystal's.", "A method without structure_from relaxed the crystal itself. Its time sums all of its runs on this crystal, with any search of magnetic orders. A method with structure_from starts from that ground state, whose runs its time leaves out, and so does one with relaxed_again_from, which then relaxes the crystal by its own method. Runs on elements and free atoms, which many crystals share, are mostly left out too. Machines differ, so like runs' times can differ severalfold. K-points are counted before symmetry."], "calculated": {"the local density approximation": [{"method": "LDA", "program": "our DFT code", "values": {"magnetic order": "none", "net spin moment": 0.0}, "vCPU_hours": 0.083, "longest_run": "Our DFT code, LDA single point (17 atoms, 32 k-points, spin-polarised): 14 s on 4 vCPUs (Intel Xeon)"}], "GGAs": [{"method": "AM05", "program": "VASP 6.6.1", "values": {"magnetic order": "none", "net spin moment": 0.0}}, {"method": "BLYP", "program": "our DFT code", "values": {"magnetic order": "none", "net spin moment": 0.0}, "vCPU_hours": 0.098, "longest_run": "Our DFT code, BLYP single point (17 atoms, 7×7×7 k-mesh): 17 s on 4 vCPUs (Intel Xeon)"}, {"method": "PBE", "program": "our DFT code", "values": {"magnetic order": "none", "net spin moment": 0.0}, "vCPU_hours": 0.096, "longest_run": "Our DFT code, PBE single point (17 atoms, 7×7×7 k-mesh): 16 s on 4 vCPUs (Intel Xeon)"}, {"method": "PBEsol", "program": "our DFT code", "values": {"magnetic order": "none", "net spin moment": 0.0}, "vCPU_hours": 0.074, "longest_run": "Our DFT code, PBEsol single point (17 atoms, 7×7×7 k-mesh): 12 s on 4 vCPUs (Intel Xeon)"}, {"method": "revPBE", "program": "our DFT code", "values": {"magnetic order": "none", "net spin moment": 0.0}, "vCPU_hours": 0.12, "longest_run": "Our DFT code, revPBE single point (17 atoms, 32 k-points, spin-polarised): 14 s on 4 vCPUs (Intel Xeon)"}, {"method": "RPBE", "program": "our DFT code", "values": {"magnetic order": "none", "net spin moment": 0.0}, "vCPU_hours": 0.08, "longest_run": "Our DFT code, RPBE single point with band energies (17 atoms, 6×6×6 k-mesh, bands at 57 k-points): 16 s on 4 vCPUs (Intel Xeon)"}], "GGAs with dispersion forces": [{"method": "BEEF-vdW", "program": "VASP 6.6.1", "values": {"magnetic order": "none", "net spin moment": 0.0}}, {"method": "optB86b-vdW", "program": "VASP 6.6.1", "values": {"magnetic order": "none", "net spin moment": 0.0}}, {"method": "optB88-vdW", "program": "VASP 6.6.1", "values": {"magnetic order": "none", "net spin moment": 0.0}}, {"method": "PBE+D3", "program": "our DFT code", "values": {"magnetic order": "none", "net spin moment": 0.0}, "vCPU_hours": 0.077, "longest_run": "Our DFT code, PBE+D3 single point with band energies (17 atoms, 6×6×6 k-mesh, bands at 57 k-points): 11 s on 4 vCPUs (AMD EPYC)"}, {"method": "rev-vdW-DF2", "program": "VASP 6.6.1", "values": {"magnetic order": "none", "net spin moment": 0.0}}, {"method": "revPBE+D3", "program": "our DFT code", "values": {"magnetic order": "none", "net spin moment": 0.0}, "vCPU_hours": 0.089, "longest_run": "Our DFT code, revPBE+D3 single point (17 atoms, 7×7×7 k-mesh): 16 s on 4 vCPUs (Intel Xeon)"}, {"method": "rVV10", "program": "VASP 6.6.1", "values": {"magnetic order": "none", "net spin moment": 0.0}}, {"method": "vdW-DF-cx", "program": "VASP 6.6.1", "values": {"magnetic order": "none", "net spin moment": 0.0}}, {"method": "vdW-DF2", "program": "VASP 6.6.1", "values": {"magnetic order": "none", "net spin moment": 0.0}}, {"method": "vdW-DF3-opt2", "program": "VASP 6.6.1", "values": {"magnetic order": "none", "net spin moment": 0.0}}], "meta-GGAs": [{"method": "LAK", "program": "VASP 6.6.1", "values": {"magnetic order": "none", "net spin moment": 0.0}}, {"method": "MS2", "program": "VASP 6.6.1", "values": {"magnetic order": "none", "net spin moment": 0.0}}, {"method": "revTPSS", "program": "VASP 6.6.1", "values": {"magnetic order": "none", "net spin moment": 0.0}}, {"method": "r²SCAN", "program": "our DFT code", "values": {"magnetic order": "none", "net spin moment": 0.0}, "vCPU_hours": 0.12, "longest_run": "Our DFT code, r²SCAN single point with band energies (17 atoms, 6×6×6 k-mesh, bands at 57 k-points): 11 s on 16 vCPUs (AMD EPYC)"}, {"method": "r²SCAN", "program": "VASP 6.6.1", "values": {"magnetic order": "none", "net spin moment": 0.0}}, {"method": "r²SCAN+D3", "program": "our DFT code", "values": {"magnetic order": "none", "net spin moment": 0.0}, "vCPU_hours": 0.1, "longest_run": "Our DFT code, r²SCAN+D3 single point (17 atoms, 32 k-points, spin-polarised): 16 s on 4 vCPUs (Intel Xeon)"}, {"method": "r²SCAN+D4", "program": "our DFT code", "values": {"magnetic order": "none", "net spin moment": 0.0}, "vCPU_hours": 0.13, "longest_run": "Our DFT code, r²SCAN+D4 single point (17 atoms, 32 k-points, spin-polarised): 16 s on 4 vCPUs (Intel Xeon)"}, {"method": "r²SCAN+rVV10", "program": "our DFT code", "values": {"magnetic order": "none", "net spin moment": 0.0}, "vCPU_hours": 0.098, "longest_run": "Our DFT code, r²SCAN+rVV10 single point (17 atoms, 5×5×5 k-mesh, spin-polarised, light settings): 9 s on 4 vCPUs (AMD EPYC)"}, {"method": "SCAN", "program": "VASP 6.6.1", "values": {"magnetic order": "none", "net spin moment": 0.0}}], "hybrid functionals": [{"method": "B3LYP", "program": "our DFT code", "qualified_as": {"magnetic order": "with moments that are too faint to trust"}, "values": {"magnetic order": "ferromagnetic", "net spin moment": 0.59}, "vCPU_hours": 4.0, "longest_run": "Our DFT code, B3LYP relaxation (17 atoms, 4×4×4 k-mesh, spin-polarised, 5 steps): 5.2 min on 16 vCPUs (AMD EPYC)"}, {"method": "HSE06", "program": "our DFT code", "values": {"magnetic order": "none", "net spin moment": 0.0}, "vCPU_hours": 1.8, "longest_run": "Our DFT code, HSE06 relaxation (17 atoms, 4×4×4 k-mesh, 5 steps): 2.9 min on 16 vCPUs (AMD EPYC)"}, {"method": "HSE06+D3", "program": "our DFT code", "values": {"magnetic order": "none", "net spin moment": 0.0}, "vCPU_hours": 1.5, "longest_run": "Our DFT code, HSE06+D3 relaxation (17 atoms, 4×4×4 k-mesh, 5 steps): 1.9 min on 16 vCPUs (AMD EPYC)"}, {"method": "HSEsol", "program": "our DFT code", "values": {"magnetic order": "none", "net spin moment": 0.0}, "vCPU_hours": 1.8, "longest_run": "Our DFT code, HSEsol relaxation (17 atoms, 4×4×4 k-mesh, 5 steps): 2.6 min on 16 vCPUs (AMD EPYC)"}, {"method": "PBE0", "program": "our DFT code", "qualified_as": {"magnetic order": "with moments that are too faint to trust"}, "values": {"magnetic order": "ferromagnetic", "net spin moment": 0.59}, "vCPU_hours": 4.7, "longest_run": "Our DFT code, PBE0 relaxation (17 atoms, 4×4×4 k-mesh, spin-polarised, 5 steps): 6.1 min on 16 vCPUs (AMD EPYC)"}, {"method": "r²SCAN0", "program": "our DFT code", "qualified_as": {"magnetic order": "with moments that are too faint to trust"}, "values": {"magnetic order": "ferromagnetic", "net spin moment": 0.59}, "vCPU_hours": 4.1, "longest_run": "Our DFT code, r²SCAN0 relaxation (17 atoms, 4×4×4 k-mesh, spin-polarised, 5 steps): 5.3 min on 16 vCPUs (AMD EPYC)"}, {"method": "r²SCANh", "program": "our DFT code", "qualified_as": {"magnetic order": "with moments that are too faint to trust"}, "values": {"magnetic order": "ferromagnetic", "net spin moment": 0.56}, "vCPU_hours": 3.7, "longest_run": "Our DFT code, r²SCANh single point (17 atoms, 4×4×4 k-mesh, spin-polarised): 4.1 min on 16 vCPUs (Intel Xeon)"}]}, "without_a_value": [{"methods": ["OFR2 in VASP"], "why": "Our set-up doesn't run it."}]}